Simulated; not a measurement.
{"formula": "ScAgZn11", "space_group": "C2/m", "property": "electric field gradients and quadrupole couplings", "method": {"name": "r²SCAN", "program": "dft", "known_error": "In our tests on 74 crystals, 83 quadrupole couplings of various elements lay typically 10% from the measured ones, and within 25% four times in five, though small ones can be far off."}, "notes": ["The gradients are for atoms at rest. Vzz is the tensor's principal value of largest size. A coupling is the size of eQVzz/h, for the isotope's tabulated quadrupole moment Q (Stone, IAEA, INDC(NDS)-0833, 2021). A site's number counts its element's sites in the structure's order.", "At Ag, Zn1, Zn2, Zn3 and Zn4, a coarser mesh of k-points may change the gradient by up to a quarter, or by 0.04 × 10²¹ V/m² where it is small."], "caution": "Some of these results are doubtful; see the notes after them.", "structure": {"cell": {"a": 5.116, "b": 12.36, "c": 6.698, "beta": 112.29}, "sites": [["Sc", "2a", 0, 0, 0], ["Ag", "2c", 0, 0, 0.5], ["Zn", "2d", 0, 0.5, 0.5], ["Zn", "4e", 0.25, 0.25, 0], ["Zn", "8j", 0.0981, 0.3925, 0.2101], ["Zn", "8j", 0.1799, 0.1776, 0.3495]], "relaxed_in": "r²SCAN", "starting_structure": "a calculated one from the Alexandria database"}, "values": {"sites": {"Sc": {"Vzz_1e21_V_per_m2": -0.35, "asymmetry": 0.77, "Vzz_axis": "at 46° to its shortest bond (to Zn)", "isotope": "45Sc", "quadrupole_coupling_size_MHz": 1.87, "highest_NQR_line_MHz": 0.375}, "Ag": {"Vzz_1e21_V_per_m2": 2.36, "asymmetry": 0.79}, "Zn1": {"Vzz_1e21_V_per_m2": -2.02, "asymmetry": 0.94, "isotope": "67Zn", "quadrupole_coupling_size_MHz": 5.96, "highest_NQR_line_MHz": 1.59}, "Zn2": {"Vzz_1e21_V_per_m2": -1.35, "asymmetry": 0.53, "isotope": "67Zn", "quadrupole_coupling_size_MHz": 3.99, "highest_NQR_line_MHz": 1.14}, "Zn3": {"Vzz_1e21_V_per_m2": 2.34, "asymmetry": 0.63, "isotope": "67Zn", "quadrupole_coupling_size_MHz": 6.91, "highest_NQR_line_MHz": 1.95}, "Zn4": {"Vzz_1e21_V_per_m2": 3.07, "asymmetry": 0.8, "isotope": "67Zn", "quadrupole_coupling_size_MHz": 9.07, "highest_NQR_line_MHz": 2.48}}}, "ground_state": {"method": "r²SCAN", "program": "dft", "energy_above_hull_meV_per_atom": 27, "magnetic_order": "none"}, "notes_on_the_results": {"notes": ["At Sc, a coarser mesh of k-points changes the gradient by 16%.", "Where the asymmetry is near 1, Vzz's sign and axis say little."]}, "run_times": {"this_property": ["r²SCAN single point with electric field gradients, 2 runs (13 atoms): 18 s (450 k-points) and 36 s (1,120 k-points) on 16 vCPUs (AMD EPYC)."]}}